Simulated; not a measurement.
{"formula": "Ag2Au3F6", "space_group": "R-3c", "property": "optical response and colour of a metal", "method": {"name": "r²SCAN", "program": "dft", "known_error": "In our tests on 21 metals, its reflectance near 633 nm missed the measured one by 4 percentage points in the median, but by 19 to 28 in copper, TiN and AuAl₂, and in an earlier test by 38 in VN."}, "notes": ["The spectrum is that of independent particles, without local fields or spin–orbit coupling. The free electrons' damping isn't calculated, but taken as 0.1 eV. The transitions between bands are smeared by 0.1 eV, and their lifetimes, which would smooth peaks and dips, are left out.", "A reflectance is a flat surface's at normal incidence, and the colour is that of its mirror reflection in daylight. They and ε are means over polarisations. The film is free-standing and has that mean ε, and the sunlight is AM1.5G. The sphere is far smaller than the wavelength, and a value for a range is a mean over photon energy.", "r²SCAN puts the filled d bands of Au too high, so any transitions from them begin too low, in a true metal by some tenths of an eV.", "The lowest plasmon is taken as the first energy at which ε₁ rises through zero with an ε₂ under 2, or under 5 if that zero is sharp. The strongest peak of energy loss can lie far higher."], "values": {"unscreened_plasma_energy_of_free_electrons_eV": 2.53, "least_unscreened_plasma_energy_over_polarisations_eV": 1.73, "polarisation_of_plasmon_and_onset": "across c", "lowest_plasmon_eV": 1.26, "interband_onset_eV": null, "width_of_clear_window_above_plasmon_eV": 0.73, "reflectance_percent": {"450 nm": 19, "550 nm": 16, "633 nm": 13, "650 nm": 12}, "permittivity_at_633_nm": {"ε1": 4.3, "ε2": 0.82}, "interband_ε2": {"0.5 eV": 0.83, "0.75 eV": 4.0, "1 eV": 2.3, "1.25 eV": 0.77, "1.5 eV": 0.28, "2 eV": 0.79, "3 eV": 2.2, "5 eV": 3.4}, "colour_CIELAB": {"L*": 46, "a*": -2, "b*": -8, "C*": 8}, "sunlight_absorbed_by_an_opaque_piece_percent": 74, "daylight_through_a_10_nm_film_percent": 84, "width_of_hyperbolic_range_eV": 0.12, "absorption_of_a_small_sphere_in_water_um2_per_um3": {"400 to 700 nm": 4.5, "700 to 1350 nm": 15}, "mean_interband_ε2_from_800_to_2500_nm": 1.8}, "structure": {"cell": {"a": 5.223, "c": 43.402}, "sites": [["Ag", "12c", 0, 0, 0.1667], ["Au", "18e", 0.3346, 0, 0.25], ["F", "36f", -0.0001, 0.3324, 0.8707]], "relaxed_in": "r²SCAN", "starting_structure": "a calculated one from the Alexandria database"}, "ground_state": {"method": "r²SCAN", "program": "dft", "energy_above_hull_meV_per_atom": 82, "magnetic_order": "none"}, "notes_on_the_results": {"notes": ["The free electrons' plasma energy is 2.53 eV (2.8 across c and 1.7 along c). The plasmon is given for light polarised across c, where the crystal conducts best. With the transitions between bands, the lowest plasmon lies at 1.26 eV, where that polarisation's ε₁ rises through zero and ε₂, with the free electrons' part, is 0.84. By axis, the lowest plasmons are: 1.26 eV across c and 0.55 eV along c.", "Up to 8 eV, the mean ε₂ of the transitions between bands has local peaks of 5.1 at 0.8 eV and 9.9 at 3.8 eV. For light polarised across c, the ε₂ of the transitions between bands is already over 1 at 0.3 eV, the lowest energy that is looked at, so no onset is given. But it falls under 1 higher up. Counting only energies below 5 eV, it stays there longest from 0.50 eV, and that stretch ends at 1.99 eV. It stays under 1 from the plasmon up to 1.99 eV, which is a clear window of 0.73 eV.", "At 633 nm, depending on the polarisation, it reflects 14% across c and 11% along c, a contrast of 2 points by the unrounded values.", "Between 0.5 and 5 eV, a small sphere of it in water absorbs with its most prominent peak at 1.01 eV, where its cross-section for each volume is 65 μm² per μm³ and ε is −3.4 + 1.2i for the polarisation that absorbs most. The sphere's plasmon needs ε₁ near −3.5 and a small ε₂.", "From 0.59 eV to 0.71 eV the crystal is hyperbolic: ε₁ is negative for one polarisation and positive for another, and in both larger in size than ε₂. The loss matters least at 0.64 eV, where ε is −16 + 3.5i across c and 5.6 + 3.5i along c. Its lower end is set by the positive ε₁, and just beyond it ε is 1.8 + 2.4i along c. Its upper end is set by the positive ε₁, and just beyond it ε is 8.3 + 8.7i along c.", "The remaining notes are on the crystal's structure and ground state.", "The ground state's Fermi level lies about 0.3 eV below a gap of about 0.6 eV, with 2 holes between them for every 22 atoms."]}, "run_times": {"this_property": ["r²SCAN single point with independent-particle optics (22 atoms, 196 k-points, 241 bands, k·p interpolation between the k-points): 49 s on 16 vCPUs (AMD EPYC)."]}}